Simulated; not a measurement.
{"formula": "Rb2TcBr5Cl", "space_group": "I4mm", "property": "band gap", "method": {"name": "HSE06, without phonons or spin–orbit coupling", "program": "dft", "known_error": "In our one test on a magnet of a 4d or 5d metal HSE06's gap was about 2 eV wider than the measured one, and in 44 magnetic insulators of 3d metals it missed by 0.7 eV on average."}, "notes": ["Whether the gap is direct is judged in the zone of the magnetic cell, which is twice as large as the crystal's primitive cell and folds its bands.", "Excitations within a partly filled d shell can absorb light far below this gap.", "The remaining notes are on the crystal's structure and ground state.", "r²SCAN+rVV10 can choose the wrong magnetic order, or give one to a crystal that really has none."], "values": {"band_gap_eV": 2.66, "gap_type": "direct", "least_direct_gap_eV": 2.66}, "structure": {"cell": {"a": 7.319, "c": 10.292}, "sites": [["Rb", "4b", 0, 0.5, 0], ["Tc", "2a", 0, 0, 0.2486], ["Br", "2a", 0, 0, 0.4925], ["Br", "8c", 0.2434, 0.2434, 0.25], ["Cl", "2a", 0, 0, 0.0186]], "relaxed_in": "r²SCAN+rVV10", "starting_structure": "a calculated one from the Alexandria database"}, "ground_state": {"method": "r²SCAN+rVV10", "program": "dft", "energy_above_hull_meV_per_atom": 3, "band_gap_eV": 1.84, "magnetic_order": "antiferromagnetic"}, "run_times": {"this_property": ["HSE06 single point with band energies (18 atoms, 16 k-points, bands at 4 k-points, spin-polarised): 57 s on 16 vCPUs (AMD EPYC)."]}}